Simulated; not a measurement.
{"formula": "TlCeCuSe3", "space_group": "Cmcm", "property": "orbital make-up of the electronic states", "method": {"name": "r²SCAN+rVV10, with Löwdin's projections of the states", "program": "our DFT code", "known_error": "In our tests on 61 crystals, our DFT code and VASP agreed within 0.05 eV on a centre and 1 point on a share nine times in ten, but another choice of orbitals often changes a share by 10 to 60% of itself, and typically moves a centre by 0.1 eV, or by 0.3 for an early metal's d and 0.7 for a metal's p."}, "notes": ["Our DFT code projects the states on free atoms' orbitals, made orthogonal by Löwdin's method, and our own script averages over energy, so counts and shares are approximate.", "A shell's centre is the mean energy of the middle 80% of its filled states, over all its element's atoms, and its marks are the means around their 10% and 90% points. Its count includes its share of the bonds, so a formally empty shell has one too.", "Energies are from the valence-band top, and states are counted down to −12 eV, or −17 for Tl 6s, Tl 6p, Ce 5d and Se 4p. A shell may have gaps between its marks, so its centre is a mean and needn't be a level. Weight in a distant band can pull a mark far out, and the centre too.", "The shares of the highest filled and the lowest empty state are means over any states that are degenerate with them. Those within 0.3 eV can differ, since a flatter band nearby can outweigh that state.", "The rest of the states lies in shells that aren't named, such as most elements' outer s, or in no orbital, as between the atoms. Most metals' empty p shells aren't projected on, so their neighbours' counts and shares take in part of that weight.", "The d shell of Ce is wide enough to take in part of the neighbours' states, so its weight in the filled states can be too high.", "These states are calculated without spin–orbit coupling, which would split Ce 4f, Se 4p and Tl 6p.", "The remaining notes are on the crystal's structure and ground state.", "r²SCAN leaves the 4f electron of trivalent Ce at the Fermi level, which can make an insulator a metal. A partly filled 4f shell has several states in r²SCAN, and a calculation can end in one that is up to 0.1 eV per atom above the lowest.", "r²SCAN+rVV10 puts Cu's and Ag's filled d levels too high, so such a compound's gap is typically 0.6 to 1.1 eV too narrow, and can close."], "caution": "The crystal's structure or ground state is in some doubt; see the notes after the results.", "structure": {"cell": {"a": 4.109, "b": 14.154, "c": 10.736}, "sites": [["Tl", "4c", 0, 0.2521, 0.25], ["Ce", "4a", 0, 0, 0], ["Cu", "4c", 0, 0.5349, 0.25], ["Se", "4c", 0, 0.9346, 0.25], ["Se", "8f", 0, 0.3686, 0.564]], "relaxed_in": "r²SCAN+rVV10", "starting_structure": "a calculated one from the Alexandria database"}, "values": {"filled_shells": {"Tl 6s": {"electrons_per_atom": 1.9, "centre_eV": -4.4, "lower_mark_eV": -5.7, "upper_mark_eV": -1.3}, "Tl 6p": {"electrons_per_atom": 0.9, "centre_eV": null, "lower_mark_eV": null, "upper_mark_eV": -1.1}, "Ce 5d": {"electrons_per_atom": 2.2, "centre_eV": null, "lower_mark_eV": null, "upper_mark_eV": -1.0}, "Ce 4f": {"electrons_per_atom": 1.1, "centre_eV": -0.87, "lower_mark_eV": -2.4, "upper_mark_eV": -0.3}, "Cu 3d": {"electrons_per_atom": 9.7, "centre_eV": -1.97, "lower_mark_eV": -3.1, "upper_mark_eV": -0.6}, "Se 4p": {"electrons_per_atom": 4.5, "centre_eV": -2.33, "lower_mark_eV": -4.2, "upper_mark_eV": -0.6}}, "shares_within_0.3_eV_of_the_valence_band_top_percent": {"Se 4p": 44, "Cu 3d": 27, "Ce 4f": 19, "Tl 6s": 6, "Ce 5d": 2, "Tl 6p": 1, "the rest": 2}, "shares_within_0.3_eV_of_the_conduction_band_bottom_percent": {"Ce 4f": 97, "Se 4p": 1, "Ce 5d": 1}, "shares_of_the_highest_filled_state_percent": {"Se 4p": 39, "Ce 4f": 25, "Cu 3d": 21, "Tl 6s": 13, "Tl 6p": 1, "the rest": 1}, "shares_of_the_lowest_empty_state_percent": {"Ce 4f": 97, "Tl 6p": 1, "the rest": 1}}, "ground_state": {"method": "r²SCAN+rVV10", "program": "our DFT code", "energy_above_hull_meV_per_atom": 0, "magnetic_order": "none"}, "notes_on_the_results": {"notes": ["Part of Tl 6p lies far down, among the s bands, which pull its lower mark down to −12.4 eV, and can pull its centre too, which comes out at −4.28 eV, so neither is given as a value.", "Part of Ce 5d lies far down, among the s bands, which pull its lower mark down to −11.5 eV, and can pull its centre too, which comes out at −3.42 eV, so neither is given as a value.", "The remaining notes are on the crystal's structure and ground state.", "Its Ce comes out tetravalent, with no moment, which is doubtful in a compound without N, O, F or Cl: in our tests Ce was trivalent in all 30 such compounds that had a gap and a measured structure, though most of their formulas ask for that. So the real crystal, if it exists, may have moments on Ce, and then a narrower gap or none, whatever the method's usual error."]}, "run_times": {"this_property": ["Our DFT code, r²SCAN+rVV10 single point with density of states (12 atoms, 192 k-points, 1,176-point k-mesh for the density of states): 70 s on 16 vCPUs (Intel Xeon)."]}}